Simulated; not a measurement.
{"formula": "TaBrCl4", "space_group": "P-1", "property": "spin–orbit splittings at the band edges", "method": {"name": "r²SCAN with spin–orbit coupling", "program": "dft", "known_error": "In our tests on 11 semiconductors with no atom heavier than tellurium, r²SCAN's split-off energies were typically 5% under the measured ones (in Carrier and Wei, arXiv:cond-mat/0403409), while its gaps are usually too narrow, and its spin splittings have had only one test against measurement (Sakano et al., arXiv:1205.3005)."}, "notes": ["The bands, and so the gap, were made self-consistent with spin–orbit coupling, with no atom moved.", "The crystal has an inversion, which with time reversal keeps every level twofold, so no band's spins are split.", "Coordinates of k are in the reciprocal axes of the conventional cell.", "The remaining notes are on the crystal's structure and ground state.", "In a crystal of molecules, the gap in r²SCAN+rVV10 was typically 35 to 45% narrower than by G₀W₀ in our tests."], "values": {"r²SCAN_gap_without_the_coupling_eV": 2.73, "r²SCAN_gap_with_the_coupling_eV": 2.64, "valence_top_at": "near k = (0.04, 0, 0.21)", "conduction_bottom_at": "near k = (0.19, 0.31, −0.4)", "valence_spin_splitting_meV": 0, "valence_spin_splitting_coefficient_α_eV_Å": 0, "conduction_spin_splitting_meV": 0, "conduction_spin_splitting_coefficient_α_eV_Å": 0}, "structure": {"cell": {"a": 6.179, "b": 6.762, "c": 9.275, "alpha": 108.75, "beta": 90.9, "gamma": 115.63}, "sites": [["Ta", "2i", 0.1104, 0.2262, 0.2285], ["Br", "2i", 0.2611, 0.1923, 0.9534], ["Cl", "2i", 0.0727, 0.8114, 0.5655], ["Cl", "2i", 0.1116, 0.6118, 0.8459], ["Cl", "2i", 0.3056, 0.0097, 0.2507], ["Cl", "2i", 0.4482, 0.5778, 0.3387]], "relaxed_in": "r²SCAN+rVV10", "starting_structure": "a calculated one from the Open Quantum Materials Database"}, "ground_state": {"method": "r²SCAN+rVV10", "program": "dft", "energy_above_hull_meV_per_atom": 2, "magnetic_order": "none"}, "notes_on_the_results": {"notes": ["Without the coupling, neither edge is a threefold level that lies clear of the other bands, so no split-off energy is given."]}, "run_times": {"this_property": ["r²SCAN single point (12 atoms, 32 k-points): 12 s on 4 vCPUs (Intel Xeon).", "r²SCAN single point (12 atoms, 140 k-points): 15 s on 16 vCPUs (Intel Xeon).", "r²SCAN single point with band energies, 2 runs (12 atoms, 32 k-points): 12 s (bands at 67 k-points) and 13 s (bands at 132 k-points) on 16 vCPUs (Intel Xeon).", "r²SCAN single point with band energies (12 atoms, 32 k-points, bands at 15 k-points): 13 s on 4 vCPUs (Intel Xeon).", "r²SCAN+SOC single point with band energies (12 atoms, 32 k-points, with a search for the band edges over many further k-points): 21 s on 16 vCPUs (Intel Xeon).", "Together these used 18 vCPU-minutes."]}}